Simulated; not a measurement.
{"material": "amorphous Si₂Y₂O₇ on 4H-SiC", "family": "amorphous insulators on GaN and silicon carbide", "design": {"channel": "4H-SiC", "host": "Y", "guest": "Si", "share": 0.5, "nitrogen": 0}, "what": "one cell of amorphous Si₂Y₂O₇", "formula": "Y20O70Si20", "method": "Quenched from the melt with the learned potential PET-MAD, which also gave the vibrations, and relaxed with its cell in r²SCAN (our DFT code). The gap with vibrations is from one snapshot, so its difference from the gap at rest is noisy. A gap is at Γ. It passes over one filled level for every 20 anions, and up to as many empty ones that are spread over fewer than ten atoms. The optical permittivity is from r²SCAN in VASP.", "check_against_measurements": {"summary": "Barriers for holes were compared with 18 photoemission values from three groups, mostly of simple oxides on GaN. A change of insulator within one group's values was 0.63 eV off, against 1.03 eV for predicting no change, but among the metal oxides alone it was hardly better than predicting no change. Barriers for electrons failed the same check (1.6 eV off, no better than no change), and oxynitrides, the interface's own dipole and the other properties are unchecked.", "properties": {"barrier for holes": {"bar": "missed, with an error in a change of 0.63 eV, where 0.5 was allowed and predicting no change gives 1.03", "least_change_taken_as_resolved": "0.65 eV"}}, "failed": {"barrier for electrons": "an error in a change of 1.63 eV, against a bar of 0.50 and 1.60 for predicting no change"}}, "known_limit": "Against 12 measured cases on GaN and SiC, ten of this method's conduction edges were within about 0.8 eV, as often high as low. MgO's was about 3 eV too low, and that of an oxide of Al and Ti 1.5 eV too high. So a change in the barrier for electrons between insulators was no better than predicting none.", "caveats": ["By our own rule, a cell is partly crystallised if its cations' strongest Bragg peak is over half a perfect crystal's. Glassy ones have 0.15 to 0.4 of it, and some lie between.", "The hybrid's gaps of these glasses can miss those of real films by about 2 eV either way. Silica's is 9.9 eV against a measured 8.9 (Afanas'ev and Stesmans, 2000), and MgO's barriers on GaN are 2.3 eV for holes and 0.1 for electrons, against a measured 1.2 and 2.8 (Supardan and colleagues, 2019)."], "quench_ps": 14.1, "partly_crystallised": false, "density_g_cm3": 3.672, "optical_permittivity_zz": 2.874, "gap_ev": {"r2scan": 4.735, "hse06": 5.79, "dielectric_dependent_pbe0": 7.453, "dielectric_dependent_pbe0_with_vibrations": 7.194}, "cations": {"Si": {"anions_around": 4.0, "median_bond_angstrom": 1.624}, "Y": {"anions_around": 6.6, "median_bond_angstrom": 2.335}}, "largest_force_left_ev_angstrom": 0.038, "structure_from_learned_potential": {"lattice_angstrom": [[11.616, 0.0, 0.0], [0.0, 11.616, 0.0], [0.0, 0.0, 11.616]], "sites_fractional": [["O", 0.9565, 0.1631, 0.1733], ["Y", 0.3947, 0.4405, 0.4013], ["O", 0.4676, 0.993, 0.0014], ["O", 0.7932, 0.4509, 0.7646], ["O", 0.4654, 0.048, 0.2306], ["Y", 0.922, 0.8612, 0.8494], ["Y", 0.6291, 0.3895, 0.8339], ["Y", 0.7457, 0.6314, 0.7495], ["Y", 0.6926, 0.9387, 0.6565], ["O", 0.3715, 0.446, 0.2122], ["Si", 0.3251, 0.3507, 0.9333], ["O", 0.7107, 0.3583, 0.0044], ["O", 0.2674, 0.779, 0.9853], ["O", 0.1016, 0.3883, 0.5912], ["O", 0.2517, 0.9493, 0.3266], ["O", 0.5868, 0.5077, 0.1327], ["Si", 0.8932, 0.1277, 0.7886], ["O", 0.8313, 0.885, 0.0205], ["O", 0.7784, 0.5975, 0.3751], ["O", 0.7631, 0.188, 0.8206], ["Si", 0.4878, 0.7585, 0.5165], ["Si", 0.4081, 0.979, 0.1233], ["Si", 0.0492, 0.236, 0.2508], ["O", 0.7974, 0.5651, 0.0744], ["O", 0.0981, 0.721, 0.5762], ["O", 0.5492, 0.2466, 0.445], ["O", 0.0481, 0.923, 0.0943], ["Si", 0.3902, 0.3157, 0.6846], ["O", 0.2918, 0.2159, 0.9437], ["O", 0.5408, 0.2122, 0.8739], ["Y", 0.7137, 0.335, 0.3829], ["Si", 0.8979, 0.5411, 0.4226], ["O", 0.2193, 0.4342, 0.9706], ["O", 0.9612, 0.2093, 0.7011], ["O", 0.2812, 0.612, 0.7814], ["Y", 0.4479, 0.6932, 0.7614], ["O", 0.7263, 0.8151, 0.8172], ["Si", 0.6027, 0.2285, 0.5761], ["O", 0.7337, 0.2748, 0.5701], ["O", 0.9274, 0.6759, 0.9192], ["Si", 0.1073, 0.8381, 0.4953], ["O", 0.1345, 0.7705, 0.3713], ["O", 0.2291, 0.556, 0.4191], ["O", 0.2245, 0.8995, 0.5425], ["Y", 0.1875, 0.2437, 0.5311], ["Si", 0.3164, 0.9503, 0.4506], ["Si", 0.6498, 0.1284, 0.8823], ["Si", 0.9189, 0.8694, 0.1277], ["O", 0.8993, 0.7535, 0.6913], ["O", 0.072, 0.1667, 0.3726], ["O", 0.3498, 0.8679, 0.7873], ["Y", 0.9067, 0.3746, 0.6365], ["O", 0.4357, 0.8747, 0.4501], ["Si", 0.2344, 0.864, 0.8633], ["Y", 0.883, 0.0282, 0.3869], ["O", 0.5856, 0.4816, 0.4048], ["O", 0.7612, 0.3776, 0.2086], ["O", 0.3722, 0.3826, 0.8042], ["O", 0.681, 0.5966, 0.5811], ["O", 0.0008, 0.9198, 0.4859], ["O", 0.3926, 0.6131, 0.0725], ["O", 0.4023, 0.834, 0.1483], ["O", 0.7276, 0.9665, 0.4684], ["Y", 0.1905, 0.8374, 0.1883], ["Si", 0.3993, 0.7456, 0.0355], ["O", 0.1665, 0.227, 0.1655], ["O", 0.3263, 0.1933, 0.6839], ["O", 0.3526, 0.0827, 0.4621], ["O", 0.8714, 0.9239, 0.243], ["O", 0.4403, 0.3949, 0.0057], ["Y", 0.1309, 0.6107, 0.8938], ["O", 0.9192, 0.5792, 0.5573], ["Si", 0.9217, 0.6248, 0.049], ["Y", 0.6457, 0.891, 0.963], ["O", 0.282, 0.2965, 0.3796], ["O", 0.1838, 0.637, 0.2118], ["Y", 0.1191, 0.1014, 0.0182], ["O", 0.5729, 0.7075, 0.4165], ["O", 0.0302, 0.3711, 0.2552], ["O", 0.502, 0.7631, 0.9481], ["O", 0.5314, 0.3119, 0.6661], ["Y", 0.5791, 0.0545, 0.3979], ["O", 0.2719, 0.0145, 0.1205], ["O", 0.5805, 0.5674, 0.8135], ["Si", 0.4511, 0.49, 0.1076], ["O", 0.6039, 0.0114, 0.8175], ["Y", 0.3915, 0.0759, 0.8394], ["O", 0.0499, 0.5727, 0.7295], ["O", 0.5855, 0.0931, 0.5975], ["O", 0.5543, 0.8054, 0.6304], ["O", 0.9648, 0.0962, 0.9056], ["O", 0.3403, 0.397, 0.5831], ["Y", 0.1648, 0.4463, 0.1553], ["Si", 0.7154, 0.456, 0.1035], ["Y", 0.2934, 0.1379, 0.2835], ["Si", 0.9891, 0.6638, 0.644], ["O", 0.8581, 0.0035, 0.7325], ["Si", 0.655, 0.597, 0.4475], ["O", 0.2157, 0.9986, 0.893], ["O", 0.6901, 0.0849, 0.0092], ["O", 0.3968, 0.6642, 0.5649], ["O", 0.9445, 0.7304, 0.1411], ["O", 0.0082, 0.5859, 0.3525], ["Y", 0.7804, 0.2008, 0.1273], ["Si", 0.1401, 0.6305, 0.3437], ["O", 0.8787, 0.4055, 0.4422], ["O", 0.1133, 0.8036, 0.8331], ["Y", 0.2173, 0.5448, 0.6172], ["O", 0.7306, 0.1531, 0.3068], ["O", 0.0317, 0.5392, 0.0528]]}, "structure_after_r2scan": {"lattice_angstrom": [[11.285, -0.104, -0.203], [-0.104, 11.493, 0.188], [-0.203, 0.188, 12.071]], "sites_fractional": [["O", 0.9309, 0.1646, 0.2002], ["Y", 0.3977, 0.4272, 0.3999], ["O", 0.4734, 0.9877, 0.0069], ["O", 0.7922, 0.4641, 0.7553], ["O", 0.4765, 0.0425, 0.2295], ["Y", 0.9211, 0.8545, 0.8475], ["Y", 0.6384, 0.3948, 0.837], ["Y", 0.7268, 0.6385, 0.7135], ["Y", 0.6968, 0.9481, 0.6587], ["O", 0.3818, 0.4225, 0.206], ["Si", 0.3229, 0.35, 0.9274], ["O", 0.7196, 0.3666, 0.0074], ["O", 0.2627, 0.7735, 0.9839], ["O", 0.1005, 0.3895, 0.5825], ["O", 0.257, 0.95, 0.325], ["O", 0.5907, 0.5164, 0.1199], ["Si", 0.8968, 0.1386, 0.7955], ["O", 0.8366, 0.8787, 0.0132], ["O", 0.7755, 0.6174, 0.3722], ["O", 0.7621, 0.1966, 0.819], ["Si", 0.4891, 0.754, 0.5237], ["Si", 0.416, 0.9742, 0.1251], ["Si", 0.0415, 0.2351, 0.2585], ["O", 0.8106, 0.5701, 0.0891], ["O", 0.1025, 0.7212, 0.5776], ["O", 0.5406, 0.2619, 0.4542], ["O", 0.048, 0.9413, 0.1093], ["Si", 0.3903, 0.3095, 0.6864], ["O", 0.2923, 0.2126, 0.9448], ["O", 0.5407, 0.2149, 0.8794], ["Y", 0.7127, 0.3356, 0.3823], ["Si", 0.8941, 0.5545, 0.4241], ["O", 0.2136, 0.4269, 0.966], ["O", 0.9638, 0.2236, 0.7109], ["O", 0.2806, 0.6069, 0.7837], ["Y", 0.4434, 0.6986, 0.7687], ["O", 0.7238, 0.8142, 0.8127], ["Si", 0.6025, 0.2354, 0.5792], ["O", 0.7376, 0.2794, 0.5687], ["O", 0.9369, 0.6771, 0.928], ["Si", 0.1094, 0.833, 0.4886], ["O", 0.1532, 0.7648, 0.3778], ["O", 0.24, 0.5486, 0.4269], ["O", 0.2209, 0.9111, 0.5365], ["Y", 0.183, 0.2444, 0.5232], ["Si", 0.3186, 0.9537, 0.4488], ["Si", 0.6517, 0.13, 0.8817], ["Si", 0.9178, 0.8759, 0.126], ["O", 0.8994, 0.7555, 0.6908], ["O", 0.0599, 0.1669, 0.3803], ["O", 0.3517, 0.873, 0.7969], ["Y", 0.9056, 0.3847, 0.6348], ["O", 0.4405, 0.8789, 0.4661], ["Si", 0.2325, 0.8613, 0.8668], ["Y", 0.8781, 0.0239, 0.3712], ["O", 0.584, 0.4846, 0.3689], ["O", 0.7523, 0.3753, 0.2107], ["O", 0.363, 0.3767, 0.7986], ["O", 0.6656, 0.5639, 0.559], ["O", 0.994, 0.9037, 0.4641], ["O", 0.3792, 0.6041, 0.0797], ["O", 0.4018, 0.8262, 0.1479], ["O", 0.7292, 0.9702, 0.4754], ["Y", 0.1884, 0.8344, 0.1932], ["Si", 0.3954, 0.7384, 0.04], ["O", 0.1538, 0.2149, 0.1721], ["O", 0.3267, 0.1837, 0.6863], ["O", 0.3627, 0.0867, 0.4521], ["O", 0.8504, 0.921, 0.2293], ["O", 0.4411, 0.3988, 0.998], ["Y", 0.127, 0.6003, 0.8887], ["O", 0.9101, 0.5931, 0.554], ["Si", 0.9354, 0.631, 0.0558], ["Y", 0.6473, 0.8857, 0.9564], ["O", 0.2736, 0.2923, 0.372], ["O", 0.1914, 0.6308, 0.2243], ["Y", 0.1272, 0.1049, 0.016], ["O", 0.5555, 0.7038, 0.4175], ["O", 0.0366, 0.3736, 0.255], ["O", 0.5011, 0.7518, 0.9572], ["O", 0.536, 0.3098, 0.6735], ["Y", 0.575, 0.0561, 0.4075], ["O", 0.278, 0.0131, 0.1217], ["O", 0.5778, 0.5691, 0.8034], ["Si", 0.4523, 0.4833, 0.1042], ["O", 0.6001, 0.0147, 0.8171], ["Y", 0.39, 0.0745, 0.8445], ["O", 0.0456, 0.5662, 0.7238], ["O", 0.5858, 0.097, 0.5971], ["O", 0.5781, 0.7866, 0.6287], ["O", 0.9686, 0.1113, 0.9115], ["O", 0.3421, 0.3875, 0.5803], ["Y", 0.1736, 0.4437, 0.1552], ["Si", 0.7211, 0.4601, 0.1051], ["Y", 0.3017, 0.1382, 0.2758], ["Si", 0.989, 0.667, 0.6434], ["O", 0.8622, 0.0122, 0.7425], ["Si", 0.6463, 0.5943, 0.4308], ["O", 0.2114, 0.994, 0.8984], ["O", 0.6989, 0.0826, 0.0026], ["O", 0.3885, 0.6727, 0.5797], ["O", 0.9652, 0.7389, 0.1414], ["O", 0.0107, 0.5924, 0.3604], ["Y", 0.7583, 0.1981, 0.1362], ["Si", 0.1499, 0.6242, 0.3503], ["O", 0.8755, 0.4171, 0.4422], ["O", 0.1128, 0.7982, 0.8243], ["Y", 0.2229, 0.5407, 0.619], ["O", 0.7144, 0.1542, 0.3131], ["O", 0.0459, 0.5442, 0.058]]}, "run_times": ["r²SCAN and HSE06 on the channel's crystal in our DFT code (8 atoms): 8 s on 16 vCPUs (Intel Xeon).", "melt, quench and vibrations of the glass with PET-MAD, 6 runs (110 atoms): 1,613 to 2,934 s each on 4 vCPUs (AMD EPYC).", "r²SCAN relaxation of the glass in our DFT code, 6 runs (110 atoms): 93 to 789 s each on 16 vCPUs (AMD EPYC, Intel Xeon).", "levels of the glass in our DFT code, once with HSE06 and twice with dielectric-dependent PBE0, 6 runs (110 atoms): 239 to 396 s each on 16 vCPUs (AMD EPYC, Intel Xeon).", "melt and quench of the insulator on the channel with PET-MAD, 10 runs (279 atoms): 650 to 1,751 s each on 16 vCPUs (AMD EPYC, Intel Xeon).", "r²SCAN relaxation of the stack in our DFT code, 10 runs (375 atoms): 175 to 555 s each on 16 vCPUs (AMD EPYC, Intel Xeon)."]}